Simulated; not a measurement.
{"film": "Ru", "face": "Ru(10-15)", "precursor": "Ru(C6H6)(chd)", "co_reactants": ["NH3"], "abbreviations": {"chd": "1,3-cyclohexadiene, C6H8", "C6H6": "benzene, C6H6"}, "about": "A calculated cycle of thermal atomic layer deposition (ALD), in growth on one face of the film itself, so it says nothing of nucleation on another material. Its values are calculated, and use a measurement only where they say so. The precursor and the process may never have been tried, and volatility wasn't calculated. * marks an adsorbed species, (g) a gas and (s) a solid. Formulas show which atoms are joined, and no multiple bonds.", "caveat": "In rev-vdW-DF2's tests of this slab with Cl, CO and an adatom, a finer k-mesh than the energies' moved an energy of adsorption by up to 0.01 eV (0.6%), a wider cell (where the site was the same) by 0.01 eV (0.6%), and more held layers by 0.13 eV (7.0%), where the percentages are of those energies' mean size.", "series": ["Thermal ALD on Ru(10-15) with NH3, in which the metal's precursor changes", "Thermal ALD on Ru(10-15) from Ru(C6H6)(chd), in which the co-reactant changes", "Thermal ALD from Ru(C6H6)(chd) and NH3, in which the film or its face changes"], "conditions": "Ru(C6H6)(chd) at 10 Pa for 2 s, then NH3 at 100 Pa for 10 s, each followed by 5 s in vacuum.", "method": {"slab": "The slab was cut from the crystal at rev-vdW-DF2's lattice (a = 2.711, c = 4.276 Å), and is 7.2 Å thick, with its lowest 50% of atoms held. It has narrow (0001) terraces, between steps of both close-packed sorts.", "dft": "Plane-wave PAW DFT in our DFT code. Each adsorbed fragment and each step was calculated alone on a slab about 11 to 14 Å wide. Learned potentials proposed poses and paths, and rev-vdW-DF2 gave the structures and the adsorbates' harmonic vibrations. r²SCAN+rVV10, optB88-vdW and RPBE are single points on those. optB88-vdW is close kin to rev-vdW-DF2, so their agreement shows little. RPBE has no dispersion, and can leave a molecule unbound on those structures, which acts as a false barrier to its landing, so its kinetics means little for bulky precursors.", "network": "The steps were listed by rule: the loss of each ligand, the scissions of small fragments, chosen transfers of H and of ligands, and the ways to volatile products. A step outside that list may be faster. A metal complex or silane that any of our cycles doses is taken only in the pose in which it lands, even where a step makes it on the face. Some have a form that is lower by 0.2 to about 2 eV, so such a step can be far too slow. A larger ligand breaks down only by the one or two routes that a rough search with the learned potential PET-MAD found easiest, and takes H in one order. That choice matters: for one Ru precursor, adding other cycles' carbon fragments cut the growth 7 to 600 times, and the precursor's own deposition thousands of times.", "rates": "Harmonic transition-state theory, on the adsorbates' own modes less a saddle's lowest, with those under 50 cm⁻¹ raised to that, and ideal gases with their full entropy. There's no tunnelling, and equivalent paths count once. Diffusion and a molecule's landing in its adsorbed state are assumed to have no barrier. An atom joins or leaves a solid, with no barrier, as a bare adatom. On a flat face a lone one usually lies well above the solid, so the last ligand may leave more easily at a real step or island. A metal atom can also do so with one of the face's O, as at a kink, and in a further run with one halogen. Either can give etching, which may or may not be real. Where DFT's layers of a compound film's own elements, or of Al or Zn, gather into islands, atoms also pass straight between those and the solids, which can speed etching as well as growth, though a step's values are a lone adatom's. Other atoms first have to leave theirs.", "simulation": "Our own mean-field rate equations, with 15 sites a nm² and nothing fitted to measurements, ran from the clean face for up to 100 cycles. Residues can go on building up for thousands, so even a growth that isn't marked as still changing may later fall, or stop. By-products never return, one with a metal, Si or B but no C or H leaves no faster than its vapour pressure in that functional allows (where it isn't also a reactant, and the calculated solids and 100 Pa of O2 can make it up; RPBE's is often many powers of ten above the others', and can give false etching), and the face keeps its structure. In a cycle, residues stay on top and block the face, and a solid that their chemical potentials favour is only noted. The precursor was also run by itself, on the steps that all its cycles on this face share, and once more with its metal's carbides, nitrides, oxides and phosphides free to grow and one atomic layer of the film within reach. Any carbon of its own can also become graphite, with no barrier, in a third such run, and in no other. In those three its own O, and its N except on a nitride, are crowded as its other fragments are. No other solid has a surface of its own, so the model can miss the growth of an oxide that ends a real window. The cycles ended sooner only where they repeated exactly, or were very slow to integrate. Any others are marked as still changing if their deposit varied by over 5% plus 0.005 atoms a nm² in the last 30, unless they swing. A swing's mean can depend on the time steps. Bare foreign adatoms that are under 1e-20 a site name no solid, unless the face also holds islands of them, or bare carbon chains.", "crowding": "A fragment's binding weakens as in DFT's layers of it, or of one with the same two or more atoms other than H, and steeply beyond the densest, which a small cell can make too sharp for a large ligand. Any other, and NH3, is raised by the layer's spreading pressure times its van der Waals footprint, and if it's volatile by at most its binding. Any attraction in DFT's layers is left out, unless single atoms gather into islands. A gas with a calculated vapour pressure counts as volatile above 1e-4 Pa, a sharp switch that can itself start or stop the growth. Only this cycle's own layers lend their curves, so another cycle on this face may crowd the same fragment differently. A molecule that may lie on top of the layer takes almost no room, so one that evaporates slowly can pile up past a layer. A metal complex's saddle is raised as its reactants are, and any other by the mean of its two sides. There are no hydrogen bonds between unlike species, so NH3 and H2O are hindered too much. In 5678 of our rev-vdW-DF2 calculations of a fragment or a saddle in a layer of another, made after this rule was chosen, the mean rise was 0.52 eV, and 0.80 eV by this rule, whose mean error was 0.50 eV (77% of the rises' mean size). 40% of those layers were of O, CO, Cl or F, and 75% on pure metals. A full layer can jam, since a step's products need their whole size in it, which can give a false lack of growth. Growth can be very sensitive to those sizes: making one residue 7% smaller cut one cycle's a hundredfold, and giving fragments that differ only in H their own sizes, in place of one, moved some onsets by over 200 K, in several functionals alike. The model also assumes that H crowds only H, that bare metal atoms crowd only each other, that a co-reactant's own O, N, halogen, Si, B, Al or Zn species crowd only each other (but for O beside a halide or oxide precursor), and that all the rest crowd each other. In DFT's layers those groups do crowd each other. The assumption stands in for a real layer's defects and for reactions on top of it, so the groups' amounts can add up to more than a real face holds. One further run has a single group. Where a layer was calculated in two cells, and its lone fragment binds more strongly in the wider one than in the narrower, that gain is left out, as is any smaller repulsion."}, "checks_against_measurements": ["This model missed our pass mark against published processes (70% of each outcome right, and temperatures within 50 K, better than guessing their median and 75% in order). So did an earlier version, whose cases guided its changes. It ran at its own doses, on flat faces, and is fitted to no case, but wasn't built blind to any. Growth counted, self-limited or not, at any temperature that the paper tried, unless one foreign solid stayed favoured. The figures are rev-vdW-DF2's. Its new cases are too few for a pass. Of 6 processes that grew the metal, it grew it in 3, but all of those are just old cases with one more dose. In 6 that grew an oxide or a nitride, it grew no metal, but nothing else either. For 7 precursors, its temperatures of decomposition were a mean 219 K from the published ones (42% of the absolute temperature; +162 K with its sign), or 120 K (23%; +40 K) if their carbon can become graphite, against 85 K for guessing their median. Many of the published ones are only upper bounds, and one is disputed. On the old cases, which are no test of the changes, it grew the metal in 19 of the 24 that did (RPBE in 4, and rev-vdW-DF2 in 2 if every adsorbate crowds every other), and wrongly in 3 of the 11 that didn't. It was off by 78 K (16%; +58 K) in 18 lowest reported temperatures of growth, against 47 K for guessing, and by 267 K (50%; +255 K) in 8 of decomposition, or 126 K (24%; +37 K) with graphite, against 86 K. Temperatures outside 50 to 650 °C count as those ends, and without graphite 9 of the 15 precursors didn't decompose below 650 °C. Most of the processes that grew the metal burn the ligands of Ru, Rh or Ir, and none confirms the model's growth from a chloride, or of a silicide or an aluminide.", "Against the tabulated enthalpies of 26 whole reactions of 12 precursors (halides, carbonyls and RuO₄), for each molecule of precursor, the mean absolute error was 1.57 eV (47% of the mean size) in rev-vdW-DF2, 1.59 (47%) in r²SCAN+rVV10, 1.94 (57%) in optB88-vdW and 1.76 (52%) in RPBE. Every one was too far uphill in every method, so the methods' spread doesn't show this error. VASP repeated three of them in all but RPBE, and was a further 0.05 to 0.36 eV uphill (2% to 13% of the error). In rev-vdW-DF2, 93 differences between them of over 0.3 eV (5.1 on average) were 15% off, and 95% had the right sign. So rev-vdW-DF2 missed our pass mark (0.5 eV and 15%). For 3 that burn two precursors' ligands, the mean absolute error was 5.53 eV (8.9% of the mean size) in rev-vdW-DF2, 4.46 (7.1%) in r²SCAN+rVV10, 5.67 (9.1%) in optB88-vdW and 4.88 (7.8%) in RPBE. So rev-vdW-DF2 missed our pass mark (the same).", "Against 15 barriers of small molecules on Ru, Rh, Ir and NiAl, derived from measurements (three are those of functionals that match molecular beams, one of them RPBE), the mean absolute error was 0.41 eV (46% of the mean size) in rev-vdW-DF2, 0.50 (55%) in r²SCAN+rVV10, 0.35 (39%) in optB88-vdW and 0.16 (18%) in RPBE. On average rev-vdW-DF2 put the 7 from the gas 0.56 eV (77%) too low, the 5 splittings on the surface 0.29 eV (31%) too low and the 3 recombinations 0.28 eV (22%) too high. In rev-vdW-DF2, 29 differences between them of over 0.2 eV (0.87 on average) were 58% off, and 86% had the right sign. So rev-vdW-DF2 missed our pass mark (0.2 eV and 25%, with differences under 50% off and 85% right in sign). RPBE met it. Trends between faces are barely tested. No measured case had a halogen, a precursor or a large ligand, or was on Mo or a silicide.", "Against 9 binding energies of H, O and small molecules on Ru, Rh and Ir, derived from measurements, the mean absolute error was 0.33 eV (29% of the mean size) in rev-vdW-DF2, 0.49 (43%) in r²SCAN+rVV10, 0.33 (29%) in optB88-vdW and 0.29 (25%) in RPBE. In rev-vdW-DF2, all of them were too strong. RPBE's error is mostly that of NH₃ and two alkanes, which it binds too weakly or not at all. In rev-vdW-DF2, 7 differences between them of over 0.2 eV (0.61 on average) were 25% off, and 100% had the right sign. So rev-vdW-DF2 missed our pass mark (0.2 eV and 25%, with differences under 50% off and 85% right in sign). Trends between faces are barely tested. No measured case had a halogen, a precursor or a large ligand, or was on Mo or a compound."], "this_network": {"fragments": 54, "steps": {"with a saddle": 74, "with no saddle on their lowest proposed path": 2}, "layers": 13}, "how_steps_are_given": "Each functional's list is the reaction energy and the barrier (electronic, in eV), and log10 of the rate constant per second at 200, 300 and 400 °C. All are for the bare face, and count from reactants that lie apart, so crowding changes them. A rate is the constant times each reactant's coverage, and a landing's is for one site at its dose's pressure. The bonds and the prefactor are rev-vdW-DF2's, and the prefactor goes with the electronic barrier at 300 °C. The lists of fastest steps rank only scissions, chosen transfers and desorption, and not additions or most other reverse steps, which may be faster.", "cycle": {"simulation": "rev-vdW-DF2's at 425 °C", "outcome": "self-limited growth, with solid C favoured", "its last cycle's balance for each Ru atom, to two figures, without traces but with side reactions, which an endless supply of gas can make huge": "Ru(C6H6)(chd)(g) + 2.3e+06 NH3(g) → Ru(s) + 0.12 chd(g) + 1.7 C6H6(g) + 1.1 HCN(g) + 3.5e+06 H2(g) + 1.2e+06 N2(g)", "route": "One closed route along that cycle's net flows, for one unit of Ru. Others run beside it, so its net reaction needn't be the balance. On balance this route takes up no NH3.", "net": {"reaction": "Ru(C6H6)(chd)(g) → Ru(s) + 2 C6H6(g) + H2(g)", "electronic energy, and free energy at 200, 300 and 400 °C with each gas at 1 bar, in eV": {"rev-vdW-DF2": [-1.04, -2.57, -2.84, -3.11], "r²SCAN+rVV10": [-0.88, -2.41, -2.68, -2.95], "optB88-vdW": [-1.18, -2.71, -2.98, -3.25], "RPBE": [-1.33, -2.86, -3.13, -3.41]}, "agreement": "The functionals agree on the sign at 300 °C, where they differ by up to 0.45 eV, or 15% of its mean size.", "by_other_methods": {"about": "Enthalpy at 298 K, partly from measurement. The gases and the solid's free atoms are in each method, in Gaussians, with rev-vdW-DF2's vibrations. The atoms condense by their elements' measured enthalpies of sublimation (CRC Handbook, 2000), and a compound forms from its elements in rev-vdW-DF2. It has no spin–orbit coupling, whose lowering of a heavy atom would put deposition further downhill. No rate or simulation uses it. Against the tabulated enthalpies of 12 reductions of gaseous halides and oxides by H₂, the mean absolute error was 0.46 eV (20% of the mean size) in ωB97M-V, 0.55 (23%) in ωB97M(2) and 0.35 (15%) in CCSD(T). So ωB97M-V missed our pass mark (0.5 eV and 15%). On the 26 reactions by which the slabs' methods were checked, the mean absolute error was 0.72 eV (21% of the mean size) in ωB97M-V, 0.85 (25%) in ωB97M(2) and 0.32 (9.4%) in CCSD(T). On the 3 that burn ligands, the mean absolute error was 1.68 eV (2.7% of the mean size) in ωB97M-V, 1.68 (2.7%) in ωB97M(2) and 0.32 (2.1%) in CCSD(T) (on the 1 that gave a value). No scored case had Rh or Ir.", "enthalpy_at_25_°C_eV": {"CCSD(T)": -0.82, "ωB97M-V": -1.44, "ωB97M(2)": -0.48}}}, "doses": [{"dose": "Ru(C6H6)(chd)", "sum": "Ru(C6H6)(chd)(g) → Ru(s) + 2 C6H6(g) + H2(g)", "steps": [{"step": "Ru(C6H6)(chd)(g) → Ru(C6H6)(chd)*", "rev-vdW-DF2": [-4.08, 0.0, 3.7, 3.7, 3.6], "r²SCAN+rVV10": [-4.68, 0.0, 3.7, 3.7, 3.6], "optB88-vdW": [-3.79, 0.0, 3.7, 3.7, 3.6], "RPBE": [-1.02, 0.0, 3.7, 3.7, 3.6]}, {"step": "Ru(C6H6)(chd)* → Ru(chd)* + C6H6*", "note": "Its lowest proposed path had no saddle. Any further barrier is the height of a pose on that path over the lowest one.", "rev-vdW-DF2": [-1.95, 12.1, 12.4, 12.5], "r²SCAN+rVV10": [-2.04, 0.22, 11.1, 11.5, 11.8], "optB88-vdW": [-2.05, 0.0, 13.0, 13.1, 13.1], "RPBE": [-2.18, 0.0, 13.0, 13.1, 13.1], "log10_prefactor": 13.4}, {"step": "Ru(chd)* → Ru(cyclo[CH2CHCHCHCHCH])* + H*", "rev-vdW-DF2": [-0.43, 0.28, 10.6, 11.0, 11.3], "r²SCAN+rVV10": [-0.45, 0.31, 10.3, 10.7, 11.1], "optB88-vdW": [-0.43, 0.3, 10.3, 10.8, 11.1], "RPBE": [-0.41, 0.3, 10.4, 10.8, 11.1], "bonds_at_the_saddle": "C–H 1.40 Å", "log10_prefactor": 13.4}, {"step": "Ru(cyclo[CH2CHCHCHCHCH])* → Ru* + cyclo[CH2CHCHCHCHCH]*", "note": "Its top is the highest of several saddles.", "rev-vdW-DF2": [0.04, 1.11, 1.4, 3.4, 4.7], "r²SCAN+rVV10": [0.03, 1.23, 0.2, 2.4, 3.9], "optB88-vdW": [0.03, 1.13, 1.3, 3.3, 4.6], "RPBE": [0.06, 1.47, -2.4, 0.2, 2.1], "bonds_at_the_saddle": "Ru–C 3.00 Å", "log10_prefactor": 13.1}, {"step": "cyclo[CH2CHCHCHCHCH]* → C6H6* + H*", "rev-vdW-DF2": [-0.55, 0.32, 10.6, 10.9, 11.2], "r²SCAN+rVV10": [-0.59, 0.34, 10.3, 10.7, 11.0], "optB88-vdW": [-0.48, 0.42, 9.5, 10.0, 10.5], "RPBE": [-0.33, 0.55, 8.1, 8.9, 9.5], "bonds_at_the_saddle": "C–H 1.42 Å", "log10_prefactor": 13.7}, {"step": "C6H6* → C6H6(g)", "times": "2", "rev-vdW-DF2": [2.53, 2.53, -10.4, -5.7, -2.5], "r²SCAN+rVV10": [2.88, 2.88, -14.1, -8.8, -5.1], "optB88-vdW": [2.37, 2.37, -8.6, -4.2, -1.2], "RPBE": [0.93, 0.93, 6.7, 8.4, 9.5], "log10_prefactor": 16.6}, {"step": "2 H* → H2*, with no saddle by assumption", "note": "Many starts of H2* fell apart as they relaxed on the learned potential PET-MAD, so the simulation lets it split and rejoin with no saddle, beside any path that has one. DFT didn't test that.", "reaction_energy_eV": {"rev-vdW-DF2": 0.68, "r²SCAN+rVV10": 0.75, "optB88-vdW": 0.67, "RPBE": 0.64}}, {"step": "H2* → H2(g)", "rev-vdW-DF2": [0.61, 0.61, 7.9, 9.0, 9.7], "r²SCAN+rVV10": [0.76, 0.76, 6.3, 7.6, 8.5], "optB88-vdW": [0.55, 0.55, 8.5, 9.5, 10.1], "RPBE": [0.41, 0.41, 10.0, 10.7, 11.1], "log10_prefactor": 14.3}, {"step": "Ru* → Ru(s)", "reaction_energy_eV": {"rev-vdW-DF2": -0.42, "r²SCAN+rVV10": -0.42, "optB88-vdW": -0.39, "RPBE": -0.36}}]}]}, "competing_reactions": {"fastest_steps_of_each_reactant_and_ligand": {"Ru(C6H6)(chd)*": [{"step": "Ru(C6H6)(chd)* → Ru(chd)* + C6H6*", "values": "as above"}, {"step": "Ru(C6H6)(chd)* → Ru(cyclo[CCHCHCHCHCH])(chd)* + H*", "rev-vdW-DF2": [-1.94, 0.24, 11.7, 12.0, 12.2], "r²SCAN+rVV10": [-2.05, 0.24, 11.6, 11.9, 12.1], "optB88-vdW": [-1.95, 0.28, 11.2, 11.6, 11.8], "RPBE": [-1.9, 0.28, 11.2, 11.6, 11.8], "bonds_at_the_saddle": "C–H 1.56 Å", "log10_prefactor": 14.0}, {"step": "Ru(C6H6)(chd)* → Ru(C6H6)* + chd*", "note": "Its top is the highest of several saddles.", "rev-vdW-DF2": [-2.12, 0.35, 9.8, 10.3, 10.7], "r²SCAN+rVV10": [-2.17, 0.41, 9.0, 9.7, 10.2], "optB88-vdW": [-2.32, 0.22, 11.1, 11.4, 11.6], "RPBE": [-2.54, 0.39, 9.3, 10.0, 10.4], "bonds_at_the_saddle": "Ru–C 2.94 Å", "log10_prefactor": 13.3}, {"step": "Ru(C6H6)(chd)* → Ru(C6H6)(chd)(g)", "rev-vdW-DF2": [4.08, 4.08, -25.9, -18.1, -12.7], "r²SCAN+rVV10": [4.68, 4.68, -32.3, -23.5, -17.3], "optB88-vdW": [3.79, 3.79, -22.8, -15.6, -10.6], "RPBE": [1.02, 1.02, 6.6, 8.7, 10.1], "log10_prefactor": 17.7}], "NH3*": [{"step": "NH3* + N* → NH2* + NH*", "rev-vdW-DF2": [-0.33, 0.78, 5.1, 6.3, 7.1], "r²SCAN+rVV10": [-0.29, 0.82, 4.7, 5.9, 6.8], "optB88-vdW": [-0.29, 0.83, 4.6, 5.9, 6.7], "RPBE": [-0.27, 0.97, 3.1, 4.6, 5.7], "bonds_at_the_saddle": "N–H 1.21 Å, N–H 1.41 Å", "log10_prefactor": 13.1}, {"step": "NH3* → NH2* + H*", "rev-vdW-DF2": [-0.58, 0.84, 4.9, 6.2, 7.1], "r²SCAN+rVV10": [-0.64, 0.86, 4.7, 6.0, 6.9], "optB88-vdW": [-0.56, 0.89, 4.4, 5.8, 6.8], "RPBE": [-0.51, 0.94, 3.9, 5.3, 6.4], "bonds_at_the_saddle": "N–H 1.43 Å", "log10_prefactor": 13.6}, {"step": "NH3* + NH* → 2 NH2*", "rev-vdW-DF2": [-0.52, 0.98, 3.0, 4.5, 5.6], "r²SCAN+rVV10": [-0.55, 1.02, 2.5, 4.2, 5.3], "optB88-vdW": [-0.57, 0.93, 3.5, 5.0, 6.0], "RPBE": [-0.61, 1.01, 2.7, 4.3, 5.4], "bonds_at_the_saddle": "N–H 1.26 Å, H–N 1.35 Å", "log10_prefactor": 13.1}, {"step": "NH3* → NH3(g)", "rev-vdW-DF2": [1.35, 1.35, 1.7, 4.0, 5.6], "r²SCAN+rVV10": [1.48, 1.48, 0.3, 2.8, 4.6], "optB88-vdW": [1.33, 1.33, 1.9, 4.1, 5.7], "RPBE": [0.85, 0.85, 7.1, 8.4, 9.3], "log10_prefactor": 15.8}], "chd*": [{"step": "chd* → cyclo[CH2CHCHCHCHCH]* + H*", "rev-vdW-DF2": [-0.41, 0.24, 11.3, 11.6, 11.7], "r²SCAN+rVV10": [-0.49, 0.23, 11.4, 11.6, 11.8], "optB88-vdW": [-0.36, 0.32, 10.4, 10.8, 11.1], "RPBE": [-0.31, 0.35, 10.1, 10.6, 10.9], "bonds_at_the_saddle": "C–H 1.44 Å", "log10_prefactor": 13.6}, {"step": "chd* → chd(g)", "rev-vdW-DF2": [3.05, 3.05, -14.5, -8.9, -5.0], "r²SCAN+rVV10": [3.44, 3.44, -18.6, -12.3, -7.9], "optB88-vdW": [2.97, 2.97, -13.6, -8.1, -4.4], "RPBE": [1.6, 1.6, 0.9, 3.8, 5.8], "log10_prefactor": 17.9}], "C6H6*": [{"step": "C6H6* → cyclo[CCHCHCHCHCH]* + H*", "rev-vdW-DF2": [-0.25, 0.43, 9.5, 10.1, 10.5], "r²SCAN+rVV10": [-0.39, 0.34, 10.5, 10.9, 11.1], "optB88-vdW": [-0.13, 0.57, 8.1, 8.9, 9.4], "RPBE": [0.03, 0.72, 6.5, 7.5, 8.3], "bonds_at_the_saddle": "C–H 1.51 Å", "log10_prefactor": 13.9}, {"step": "C6H6* → C6H6(g)", "values": "as above"}]}, "the_precursor_alone": {"about": "One dose and purge of the precursor on the clean face at 400 °C, in rev-vdW-DF2's simulation.", "gases_given_off_less_taken_up_per_nm2": {"C6H6(g)": 120, "H2(g)": 65, "Ru(C6H6)(chd)(g)": -63, "chd(g)": 6.6}, "left_on_each_nm2": {"C2*": 8.5, "CHCHC*": 0.096}, "one_of_its_routes": "Ru(C6H6)(chd)(g) → Ru(s) + 2 C6H6(g) + H2(g)", "steps": [{"step": "Ru(C6H6)(chd)(g) → Ru(C6H6)(chd)*", "values": "as above"}, {"step": "Ru(C6H6)(chd)* → Ru(chd)* + C6H6*", "values": "as above"}, {"step": "Ru(chd)* → Ru(cyclo[CH2CHCHCHCHCH])* + H*", "values": "as above"}, {"step": "Ru(cyclo[CH2CHCHCHCHCH])* → Ru* + cyclo[CH2CHCHCHCHCH]*", "values": "as above"}, {"step": "cyclo[CH2CHCHCHCHCH]* → C6H6* + H*", "values": "as above"}, {"step": "C6H6* → C6H6(g)", "times": "2", "values": "as above"}, {"step": "2 H* → H2*, with no saddle by assumption", "values": "as above"}, {"step": "H2* → H2(g)", "values": "as above"}, {"step": "Ru* → Ru(s)", "values": "as above"}]}, "by_thermodynamics": {"about": "Each reactant's most favourable overall reaction by itself or with the film, whatever its rate, among the calculated solids and this network's gases, by rev-vdW-DF2's free energy at 300 °C.", "Ru(C6H6)(chd)": {"reaction": "Ru(C6H6)(chd)(g) → Ru(s) + 17/2 C(s) + 7/2 CH4(g)", "electronic energy, and free energy at 200, 300 and 400 °C with each gas at 1 bar, in eV": {"rev-vdW-DF2": [-5.39, -7.0, -7.3, -7.58], "r²SCAN+rVV10": [-5.57, -7.17, -7.47, -7.75], "optB88-vdW": [-5.54, -7.15, -7.45, -7.73], "RPBE": [-4.44, -6.05, -6.35, -6.63]}, "agreement": "The functionals agree on the sign at 300 °C, where they differ by up to 1.12 eV, or 16% of its mean size."}, "NH3": {"reaction": "NH3(g) → 3/2 H2(g) + 1/2 N2(g)", "electronic energy, and free energy at 200, 300 and 400 °C with each gas at 1 bar, in eV": {"rev-vdW-DF2": [0.84, -0.01, -0.24], "r²SCAN+rVV10": [0.99, 0.14, 0.03, -0.09], "optB88-vdW": [0.77, -0.08, -0.19, -0.31], "RPBE": [0.8, -0.05, -0.16, -0.28]}}}, "decomposition_in_the_gas": {"method": "Single points in Gaussian bases in our DFT code, on PBE0-D3(BJ) structures, for the single steps that a search with the learned potential OrbMol-v2 found likeliest. Saddles have transition-state theory's rates, and bonds that break without one a ceiling, from rejoining at every collision. The rates are for 10 Pa of the vapour in 100 Pa of N2, and are forward ones alone, so less is lost where the products rejoin. Surfaces, chains and routes of several steps aren't counted, and can be far faster. Against 5 measured rates of silanes' and aluminium alkyls' eliminations at high pressure, the rates were off by a mean factor of 18.1 in ωB97M-V, 19.8 in PBE0-D3(BJ) and 86.0 in r²SCAN-D4. As free-energy barriers, in ωB97M-V, 8 differences between them of over 0.2 eV (0.68 on average) were 29% off, and 100% had the right sign. So ωB97M-V missed our pass mark (tenfold, with differences under 50% off and 85% right in sign). No transition metal's rate was checked, nor the slowing at low pressure. These rates aren't in the simulation.", "Ru(C6H6)(chd)": {"fastest_at_400_°C": "Ru(C6H6)(chd) → Ru(chd) + C6H6", "doubts": ["A cyclic diene can pass its hydrogens to the metal and on to another ligand, or lose them as H2, in several steps, which the total lacks.", "Some of these results are doubtful; see the notes after them."], "log10 of a ceiling on the calculated channels' forward rate per second at 200, 300 and 400 °C": {"ωB97M-V": [-14.0, -8.3, -4.3], "PBE0-D3(BJ)": [-14.0, -8.3, -4.3], "r²SCAN-D4": [-15.0, -9.1, -5.0], "ωB97M(2)": [-20.2, -13.4, -8.6], "CCSD(T)": [-17.6, -11.3, -6.8]}, "notes_on_the_results": {"doubts": ["ωB97M-V's energy of Ru(C6H6)(chd) → Ru(chd) + C6H6 is 33 kJ/mol below CCSD(T)'s 338 (both electronic), so the main value is unsure.", "The energy of Ru(C6H6)(chd) → Ru(chd) + C6H6 by ωB97M(2) lies 47 kJ/mol outside the other functionals' 305 to 314 (all electronic). Either side may be wrong."]}}, "NH3": {"fastest_at_400_°C": "NH3 → NH2 + H", "log10 of a ceiling on the calculated channels' forward rate per second at 200, 300 and 400 °C": {"ωB97M-V": [-38.2, -29.6, -23.6], "PBE0-D3(BJ)": [-36.8, -28.6, -22.7], "r²SCAN-D4": [-36.3, -28.1, -22.3], "ωB97M(2)": [-38.4, -29.8, -23.8], "CCSD(T)": [-37.9, -29.4, -23.5]}}}}, "simulated_growth": {"about": "Simulated every 25 °C. Growth is the metal's atoms a nm² in the last cycle, and counts from 0.15. It's unlimited, as in chemical vapour deposition, if it's over 30 or if a dose of the precursor by itself still deposits over a quarter as much after 200 to 1,900 s of it, on the shared steps, which lack any traps or routes that this cycle's add. That deposit may then still be changing, by tenfold or more. What one reactant deposits otherwise is named at about that share, and etching is a net loss of the metal. Such rates assume an endless supply of gas. Self-limited growth needn't be saturated, since the cycle may clear the residues that stop a reactant by itself. A window is where growth is self-limited, the metal's share of the deposit is within 9 at.% of the film's, the precursor doesn't go on depositing with its residues, and no foreign solid is named. One is named only if it's favoured at the end of every dose (in unlimited growth, of the precursor's), among the elements and the incomplete set of compounds, nearly all binary, that were calculated. The face also has to hold over one atom a nm² of each of its foreign elements, even if only in whole ligands, so a solid may be favoured within a window too. Of several, the one that gains most for each of its atoms is named, though another may be more stable. All four functionals put every checked deposition from a halide, a carbonyl or RuO4 too far uphill, by about half of its enthalpy's mean size, so a lack of growth, or etching, may be false even where they agree.", "doubt": "In the model all sites are alike, and each fragment and top has the best place that was found, so on this face every site can act as the step's edge, and the terraces have no paths of their own. As the precursor lands, a ligand already lets go of much of its hold on the metal, so its binding includes that, and its first barriers aren't those of the whole molecule. Whether a search finds such a form is partly chance, and can make similar precursors' binding differ by over 2 eV. The precursor's carbon has no sink in the model's main runs, so any that stays shuts the face, and limits the growth by assumption. A lack of deposition by the precursor alone, or a window's upper end, is therefore no sign that it's stable. In the other limit, if its carbon can also become graphite with no barrier, which may be too easy, the precursor alone first goes on depositing at 300 °C in rev-vdW-DF2. Only bare C atoms and chains become graphite, so any other fragments can jam the face, and delay that by over 100 K. ", "rev-vdW-DF2": {"outcomes": {"50 to 400 °C": "no growth of Ru, with solid C favoured", "425 to 475 °C": "self-limited growth, with solid C favoured", "500 to 650 °C": "self-limited growth"}, "°C": [100, 150, 200, 250, 300, 350, 400], "Ru in a cycle": [0, 0, 0, 0, 0, 0, 0.0094], "Ru from the precursor alone, with no sink for its carbon": [0, 0, 0, 0, 0, 0, 0], "Ru from the precursor alone, if its residues can form solids, and its carbon graphite, with no barrier": [0, 0, 0, 0, 1.0, 81, 66], "still_changing_in_the_last_cycle": "50 °C", "C left in broken ligands by its first dose": [12, 17, 17, 17, 17, 17, 17], "at_400_°C_where_the_cycles_give_no_growth": {"left_on_each_nm2": {"C2*": 8.9, "N*": 0.68}, "most_limiting_step": "CHC* → CH* + C*, in the dose and purge of NH3. Its barrier on the bare face is 1.33 eV. Made ten times faster both ways, it raises the growth a few cycles later from 0.0094 to 2.8, the most of 31 tried that pile up no residue. Over the last 20 of 200 more cycles the mean growth is 2.8 with that haste, and 0.0094 without."}}, "r²SCAN+rVV10": {"outcomes": {"50 °C": "no growth of Ru", "75 to 450 °C": "no growth of Ru, with solid C favoured", "475 °C": "self-limited growth, with solid C favoured", "500 to 650 °C": "self-limited growth"}, "°C": [100, 150, 200, 250, 300, 350, 400], "Ru in a cycle": [0, 0, 0, 0, 0, 0, 0], "Ru from the precursor alone, with no sink for its carbon": [0, 0, 0, 0, 0, 0, 0], "Ru from the precursor alone, if its residues can form solids, and its carbon graphite, with no barrier": [0, 0, 0, 0, 0, 0.58, 42], "still_changing_in_the_last_cycle": "75 °C", "earlier_cycles_that_did_grow_where_the_last_doesn't,_if_ten_or_more": {"50 °C": 10, "75 °C": 10}, "C left in broken ligands by its first dose": [9.8, 16, 17, 17, 17, 17, 17], "at_400_°C_where_the_cycles_give_no_growth": {"left_on_each_nm2": {"C2*": 9.0, "N*": 1.1}, "most_limiting_step": "CHC* → CH* + C*, in the dose and purge of NH3. Its barrier on the bare face is 1.33 eV. Made ten times faster both ways, it raises the growth a few cycles later from 0.0022 to 0.0095, the most of 29 tried that pile up no residue. Over the last 20 of 200 more cycles the mean growth is 0.0097 with that haste, and 0.0022 without."}}, "optB88-vdW": {"outcomes": {"50 to 375 °C": "no growth of Ru, with solid C favoured", "400 to 450 °C": "self-limited growth, with solid C favoured", "475 to 650 °C": "self-limited growth"}, "°C": [100, 150, 200, 250, 300, 350, 400], "Ru in a cycle": [0, 0, 0, 0, 0, 0, 0.2], "Ru from the precursor alone, with no sink for its carbon": [0, 0, 0, 0, 0, 0, 0], "Ru from the precursor alone, if its residues can form solids, and its carbon graphite, with no barrier": [0, 0, 0, 0, 0.17, 51, 31], "still_changing_in_the_last_cycle": "50 °C", "C left in broken ligands by its first dose": [11, 17, 17, 17, 17, 17, 17], "at_375_°C_where_the_cycles_give_no_growth": {"left_on_each_nm2": {"C2*": 8.9, "N*": 0.8}, "most_limiting_step": "C2* → 2 C*, in the dose and purge of NH3. Its barrier on the bare face is 1.71 eV. Made ten times faster both ways, it raises the growth a few cycles later from 0.0092 to 0.39, the most of 29 tried that pile up no residue. Over the last 20 of 200 more cycles the mean growth is 0.39 with that haste, and 0.0092 without."}}, "RPBE": {"outcomes": {"50 °C": "no growth of Ru", "75 to 100 °C": "no growth of Ru, with solid C favoured", "125 °C": "no growth of Ru", "150 to 200 °C": "self-limited growth", "225 °C": "self-limited growth, with solid C favoured", "250 to 350 °C": "no growth of Ru, with solid C favoured", "375 °C": "no growth of Ru", "400 to 650 °C": "self-limited growth"}, "°C": [100, 150, 200, 250, 300, 350, 400], "Ru in a cycle": [0.01, 0.24, 0.59, 0.14, 0, 0, 2.0], "Ru from the precursor alone, with no sink for its carbon": [0, 0.01, 0.1, 0, 0, 0, 0], "Ru from the precursor alone, if its residues can form solids, and its carbon graphite, with no barrier": [0, 0.01, 3.9, 23, 94, 120], "still_changing_in_the_last_cycle": "200 to 275 °C", "earlier_cycles_that_did_grow_where_the_last_doesn't,_if_ten_or_more": {"250 °C": 98, "275 °C": 62, "300 °C": 24}, "C left in broken ligands by its first dose": [1.5, 1.9, 1.4, 1.4, 4.8, 11, 12], "at_125_°C_where_the_cycles_give_no_growth": {"left_on_each_nm2": {"N*": 5.5, "Ru(cyclo[CH2CHCHCHCHCH])*": 2.1, "CHCHC*": 0.68, "C2*": 0.061}, "most_limiting_step": "Ru(chd)* → Ru* + chd*, in the dose and purge of NH3. Its barrier on the bare face is 0.56 eV. Made ten times faster both ways, it raises the growth a few cycles later from 0.055 to 0.92, the most of 14 tried that pile up no residue. Over the last 20 of 200 more cycles the mean growth is 0.44 with that haste, and 0.054 without. It makes a bare adatom, which real growth may not need."}}, "rev-vdW-DF2, if every adsorbate crowds every other": {"50 to 500 °C": "no growth of Ru, with solid C favoured", "525 to 600 °C": "self-limited growth, with solid C favoured", "625 to 650 °C": "self-limited growth"}}, "one_simulated_cycle": {"about": "Cycle 7 of rev-vdW-DF2's simulation at 425 °C, on each nm². Only the largest amounts are given.", "doses": [{"dose": "Ru(C6H6)(chd)", "gases_given_off_less_taken_up": {"C6H6(g)": 0.46, "H2(g)": 0.39, "Ru(C6H6)(chd)(g)": -0.27, "N2(g)": 0.089, "chd(g)": 0.034}, "left_after_its_purge": {"C2*": 8.9, "N*": 0.32}}, {"dose": "NH3", "gases_given_off_less_taken_up": {"H2(g)": 950000, "NH3(g)": -630000, "N2(g)": 320000, "HCN(g)": 0.31}, "left_after_its_purge": {"C2*": 8.8, "N*": 0.5}}]}, "simulated_window_up_to_400_°C": {"rev-vdW-DF2": "none", "r²SCAN+rVV10": "none", "optB88-vdW": "none", "RPBE": "150 to 200 and 400 °C", "agreement": "The functionals disagree on whether there is one.", "rev-vdW-DF2, if every adsorbate crowds every other": "none", "what the precursor's own deposition leaves of each window if its carbon can also become graphite with no barrier": {"RPBE": "150 to 200 °C"}, "self-limited growth, without the window's other conditions": {"rev-vdW-DF2": "none", "r²SCAN+rVV10": "none", "optB88-vdW": "400 °C", "RPBE": "150 to 225 and 400 °C"}}}